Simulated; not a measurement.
{"formula": "ScAgGe", "space_group": "P-62m", "property": "relaxed structure and formation energy", "method": {"name": "r²SCAN", "program": "dft", "known_error": "On alloys and other crystals with few anions or none in our tests, it missed measured formation enthalpies by 0.05 eV per atom and volumes by 1.5% on average."}, "notes": ["A learned potential took the relaxation's first steps, and DFT finished it. No distortion of lower symmetry was looked for, except any that an order of spins or orbitals brings, so the crystal may be unstable against one.", "The hull is built from a list of measured and predicted phases of these elements, in the same method. Most of those were relaxed by a learned potential and then loosely by DFT, which in a few left the potential's cell as it was.", "In our tests the cohesive energies of 22 transition metals missed by 0.4 eV per atom on average, and a compound carries its elements' errors in proportion.", "The states at the Fermi level are averaged over about 0.1 eV.", "A label such as Ge1 counts that element's sites, in the structure's order.", "The formation energy is relative to hcp Sc (ferromagnetic in r²SCAN, unlike the real metal; the moments lower it by about 40 meV per atom), fcc Ag and diamond Ge."], "values": {"formation_energy_eV_per_atom": -0.602, "energy_above_hull_meV_per_atom": 0, "cohesive_energy_eV_per_atom": 4.19, "band_gap_eV": 0.0, "states_at_fermi_level_per_eV_per_atom": 0.15, "unenhanced_sommerfeld_coefficient_mJ_per_K2_per_mol_of_atoms": 0.35, "density_g_per_cm3": 6.79, "volume_Å3_per_atom": 18.38, "magnetic_order": "none", "dimensions_of_bonding": 3, "is_polar": false, "nearest_neighbours_Å": {"Ag–Ge": 2.61, "Sc–Ge": 2.87}, "neighbours": {"Sc": "5 Ge (1 at 2.87 and 4 at 2.89 Å), 6 Ag (2 at 3.03 and 4 at 3.21 Å) and 4 Sc at 3.59 Å", "Ag": "4 Ge (2 at 2.61 and 2 at 2.67 Å), 2 Ag at 3.03 Å and 6 Sc (2 at 3.03 and 4 at 3.21 Å)", "Ge1": "6 Ag at 2.67 Å and 3 Sc at 2.87 Å", "Ge2": "3 Ag at 2.61 Å and 6 Sc at 2.89 Å"}, "shortest_distances_of_other_pairs_Å": {"Ge–Ge": 3.98}, "lowest_mixture_of_other_formulas": [{"formula": "ScGe", "space_group": "Cmcm", "share_of_atoms": 0.667, "formation_energy_eV_per_atom": -0.895, "structure_is_from": "the Materials Project"}, {"formula": "Ag", "share_of_atoms": 0.333}], "energy_above_that_mixture_meV_per_atom": -5}, "structure": {"cell": {"a": 6.886, "c": 4.027}, "sites": [["Sc", "3f", 0.4162, 0, 0], ["Ag", "3g", 0.746, 0, 0.5], ["Ge", "1a", 0, 0, 0], ["Ge", "2d", "1/3", "2/3", 0.5]], "relaxed_in": "r²SCAN", "before_relaxation": {"source": "a calculated one from the Materials Project", "space_group": "P-62m", "cell": {"a": 6.884, "c": 4.039}, "sites": [["Sc", "3f", 0.4174, 0, 0], ["Ag", "3g", 0.7466, 0, 0.5], ["Ge", "1a", 0, 0, 0], ["Ge", "2d", "1/3", "2/3", 0.5]]}}, "notes_on_the_results": {"notes": ["Learned potentials relaxed some other structures of this formula and put them higher, and DFT didn't calculate them. The nearest is in space group P6_3mc, and is estimated to lie about 65 meV per atom higher.", "The relaxed crystal is itself among the listed phases, one from the Materials Project, and the Materials Project or the COD lists a sample in its space group.", "No lower state came from starting with parallel spins.", "It has no gap, as the valence and conduction bands overlap, by at least 0.31 eV."]}, "run_times": {"relaxation_and_ground_state": ["r²SCAN single point, 5 runs (9 atoms): from 10 s (225 k-points, light settings) to 44 s (225 k-points, spin-polarised, light settings) on 4 vCPUs (AMD EPYC), summing to 2.0 min.", "r²SCAN relaxation (9 atoms, 324 k-points, 4 steps): 75 s on 4 vCPUs (AMD EPYC).", "r²SCAN single point with band energies, 2 runs (9 atoms, 360 k-points): 22 s (bands at 134 k-points) and 42 s (bands at 372 k-points) on 16 vCPUs (AMD EPYC).", "r²SCAN single point with band energies, 2 runs (9 atoms, 360 k-points): 18 s (bands at 8 k-points) and 19 s (bands at 14 k-points) on 4 vCPUs (AMD EPYC).", "Together these used 33 vCPU-minutes."]}}